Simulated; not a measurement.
{"material": "amorphous SiO₂/largely crystalline HfO₂ with an oxide layer of 50% La and 50% Pr", "family": "dipole layers between amorphous silica and largely crystalline hafnia", "design": {"dopant": "Pr", "codopant": "La", "share": 50}, "added_cations_1e14_per_cm2": {"La": 3.63, "Pr": 3.63}, "method": "Learned potentials made this structure. NEP89 quenched the two films, and PET-MAD relaxed them, and then, with every mass set to 25 u, melted the middle of the stack at 5000 K, held it at 3200 K for 4.5 ps, cooled it to 1400 K in 9 ps and then to 100 K, and relaxed it. r²SCAN in our DFT code at 500 eV (PAW, Γ point, dipole correction) then relaxed it for up to 12 steps, towards 0.12 eV/Å. Atoms tagged 0 stayed where the potentials put them, and those tagged 2 moved as one body. The undoped stacks' and crystalline oxides' values were calculated beforehand in our DFT code, with the same PAW files. A threshold shift is the vacuum step of a blank, which is the same stack with a layer of HfO₂, less this stack's. The learned potential is poor for open 4f shells, so it melted La in place of Pr, and only the DFT relaxation tells the two apart. There Pr is trivalent, with its 4f electrons held in the core, so their levels are left out of the gap.", "check_against_measurements": "This method missed its check: for six elements, differences between mean shifts were 0.32 V off, where 0.25 was allowed and predicting no change gives 0.44. That supports a large change's direction, and not its size. The other quantities are unchecked. No measured shift was compared for Pr.", "limits": "There is no silicon channel, gate metal or fixed charge, and the layer was put at the interface by hand. The potentials have no explicit long-range electrostatics. PET-MAD's energies favour large dipoles more than r²SCAN's do, so it probably exaggerates differences between layers. The slab's free faces can set its gap. The melt's height is fixed by an assumed volume for each oxide, which the added thickness mostly repeats.", "note": "This is one small glass. Its step scatters from glass to glass by 0.6 to 1.2 V, depending on the layer, so only the mean of many is a prediction. A state's shares are as our DFT code divides it among the atoms, and another division would give other shares.", "caution": "Some of these results are doubtful; see the notes after them.", "zero_of_the_shifts": "The blank only adds HfO₂ to HfO₂, which should shift nothing, yet its vacuum step lies 0.26 ± 0.05 V from that of the stack with no layer, for an unknown cause. So the zero of these shifts is unsure by about that much, and those from the blank were mostly more negative than the measured ones.", "threshold_shift_of_all_cells_V": {"mean": -0.665, "standard_error": 0.074, "cells": 126, "mean_from_the_stack_with_no_layer": -0.4}, "r2SCAN": {"vacuum_step_hafnia_less_silica_eV": -1.657, "slab_gap_eV": 3.817, "highest_filled_state_shares": {"Si": 0.02, "O": 0.95, "Hf": 0.02, "Pr": 0.01, "La": 0.01}, "lowest_empty_state_shares": {"Si": 0.0, "O": 0.46, "Hf": 0.54, "Pr": 0.0, "La": 0.0}, "threshold_shift_V": 0.041, "largest_force_left_eV_per_angstrom": 0.057, "dopants": {"La": {"effective_coordination_number": 5.62, "oxygen_bond_angstrom": 2.453, "share_of_its_oxygens_on_Si": 0.43, "share_of_its_oxygens_on_Hf": 0.61}, "Pr": {"effective_coordination_number": 6.38, "oxygen_bond_angstrom": 2.465, "share_of_its_oxygens_on_Si": 0.43, "share_of_its_oxygens_on_Hf": 0.61}}, "Si_O_Si_bridges": 41, "oxygens_on_one_Si": 14, "O_O_bonds": 0}, "structure_from_the_learned_potentials": {"cell_angstrom": [10.5, 10.5, 29.0], "elements": "Si O Si O O O O O O Si O O O O Si Si O Si O Si O O O O Si O Si Si O O Si O O Si Si Si O O O Si O Si O O O Si Si Si Si O O O O O O O O O O O Si Si O O Si O O Si O O O O Hf O O O O O O O O O O O Hf Hf Hf O Hf O O O O O Hf Hf O O Hf O Hf O O O Hf O O O O Hf Hf O O Hf O O O O Hf Hf O O Hf Hf O O Hf O O Hf O O O Hf Hf O O O Hf O Hf O Hf O O O Pr La O La O O O La O La O Pr Pr O O Pr O O", "tags": "11101010110010101110000110000110000010011010110111100110111000100001110011112122211211121222111221212222121122212221211121121112211112211221222211111111111111111111", "positions_angstrom": [[4.003, 9.879, 11.398], [8.252, 2.368, 13.652], [1.196, 8.917, 14.821], [9.895, 1.526, 5.983], [2.075, 2.629, 10.22], [2.95, 8.216, 5.261], [3.64, 9.021, 12.672], [3.954, 6.67, 8.686], [9.644, 5.467, 9.889], [8.959, 4.422, 10.928], [7.539, 0.433, 5.215], [5.524, 9.154, 5.186], [0.357, 6.746, 11.785], [8.316, 4.594, 7.627], [6.64, 9.024, 10.536], [4.426, 3.384, 8.509], [10.033, 3.637, 11.808], [7.222, 4.538, 8.812], [0.089, 1.028, 10.299], [0.412, 2.685, 6.526], [1.203, 8.597, 7.172], [1.874, 0.763, 8.151], [1.94, 2.366, 6.11], [6.849, 5.894, 9.66], [6.757, 6.158, 11.245], [10.326, 4.081, 5.961], [7.068, 9.426, 5.656], [8.041, 10.284, 8.256], [0.317, 2.795, 8.155], [5.841, 8.248, 9.408], [9.015, 3.544, 14.496], [9.375, 7.399, 7.207], [2.1, 6.208, 6.755], [9.219, 7.242, 5.589], [4.06, 9.236, 5.916], [2.875, 1.327, 6.961], [8.344, 3.431, 15.997], [3.12, 4.274, 8.181], [8.546, 5.795, 5.264], [4.515, 4.774, 13.036], [5.676, 9.964, 11.422], [1.636, 7.568, 5.983], [7.169, 7.781, 11.498], [5.764, 4.244, 8.156], [7.897, 3.586, 9.983], [3.468, 2.475, 11.039], [8.265, 1.59, 6.092], [4.322, 8.23, 8.9], [0.281, 6.583, 10.194], [4.657, 2.882, 10.026], [7.749, 9.974, 9.83], [0.289, 7.352, 5.056], [3.415, 0.221, 5.917], [5.363, 5.674, 11.937], [3.528, 9.144, 10.003], [9.588, 9.929, 7.92], [2.42, 1.42, 17.799], [3.513, 0.929, 11.52], [8.496, 9.902, 14.947], [7.849, 1.303, 7.67], [10.303, 8.498, 7.97], [2.657, 5.803, 8.23], [1.607, 6.02, 9.436], [7.112, 9.356, 7.288], [8.732, 4.411, 6.083], [4.313, 8.902, 7.467], [8.168, 8.371, 5.055], [1.031, 1.75, 9.23], [4.407, 6.592, 16.258], [10.425, 8.013, 9.504], [4.19, 2.051, 7.606], [7.878, 3.098, 5.59], [4.09, 1.577, 16.562], [1.39, 5.186, 15.704], [0.738, 0.484, 20.273], [0.584, 7.382, 14.522], [0.772, 4.201, 23.944], [0.741, 5.525, 20.31], [4.273, 4.202, 23.944], [0.773, 9.45, 23.945], [9.525, 1.792, 21.935], [4.217, 0.264, 20.162], [5.151, 0.739, 15.074], [7.773, 9.449, 23.944], [3.372, 7.99, 17.208], [3.584, 4.68, 15.827], [5.955, 6.695, 19.707], [4.274, 9.45, 23.944], [2.53, 4.78, 19.634], [6.024, 9.767, 22.125], [6.022, 1.794, 21.935], [9.524, 9.767, 22.124], [7.049, 9.657, 17.269], [9.415, 0.858, 17.65], [9.023, 9.348, 16.869], [2.522, 8.3, 23.515], [4.27, 7.01, 23.882], [0.078, 2.981, 14.456], [9.524, 3.05, 23.517], [6.378, 5.436, 18.273], [4.274, 5.635, 22.414], [7.776, 4.2, 23.945], [7.776, 7.008, 23.885], [4.275, 1.76, 23.892], [8.767, 8.516, 20.321], [2.523, 4.519, 22.126], [6.913, 8.468, 19.716], [9.098, 5.169, 14.291], [9.524, 4.514, 22.122], [6.024, 3.05, 23.518], [9.524, 8.299, 23.516], [8.167, 0.074, 20.268], [0.774, 7.008, 23.889], [4.275, 0.388, 22.419], [2.518, 7.046, 21.931], [4.296, 5.589, 20.256], [0.774, 1.759, 23.89], [8.876, 7.352, 16.208], [9.53, 4.699, 19.557], [0.305, 6.668, 16.6], [2.525, 1.797, 21.936], [5.712, 1.347, 18.01], [9.523, 1.452, 19.553], [2.524, 3.052, 23.519], [0.442, 3.065, 19.309], [6.704, 7.317, 14.394], [2.563, 1.299, 19.768], [6.025, 4.517, 22.126], [6.024, 7.043, 21.933], [5.633, 9.889, 18.663], [7.974, 5.989, 20.299], [8.275, 3.089, 19.537], [3.5, 3.06, 19.866], [7.775, 0.385, 22.417], [0.773, 5.637, 22.415], [2.82, 2.792, 15.505], [4.658, 7.973, 18.8], [7.774, 1.758, 23.887], [0.775, 0.387, 22.418], [4.18, 9.889, 17.223], [7.776, 5.634, 22.415], [9.527, 7.042, 21.933], [6.024, 8.3, 23.515], [2.525, 9.771, 22.127], [0.74, 9.976, 13.714], [5.35, 4.371, 14.367], [5.839, 3.284, 19.219], [4.984, 8.9, 14.429], [1.742, 7.19, 17.872], [0.799, 3.009, 16.787], [7.997, 5.368, 11.926], [0.486, 9.093, 16.3], [3.287, 5.548, 13.778], [10.201, 1.316, 12.546], [9.64, 8.431, 18.682], [6.968, 5.604, 15.966], [3.66, 3.543, 12.267], [8.789, 7.699, 13.687], [1.016, 5.134, 13.316], [2.759, 8.687, 15.285], [9.912, 5.201, 17.719], [7.289, 1.301, 15.706], [4.976, 3.446, 16.831], [2.682, 4.567, 17.749]]}, "structure_after_r2SCAN": {"cell_angstrom": [10.5, 10.5, 29.0], "elements": "Si O Si O O O O O O Si O O O O Si Si O Si O Si O O O O Si O Si Si O O Si O O Si Si Si O O O Si O Si O O O Si Si Si Si O O O O O O O O O O O Si Si O O Si O O Si O O O O Hf O O O O O O O O O O O Hf Hf Hf O Hf O O O O O Hf Hf O O Hf O Hf O O O Hf O O O O Hf Hf O O Hf O O O O Hf Hf O O Hf Hf O O Hf O O Hf O O O Hf Hf O O O Hf O Hf O Hf O O O Pr La O La O O O La O La O Pr Pr O O Pr O O", "tags": "11101010110010101110000110000110000010011010110111100110111000100001110011112122211211121222111221212222121122212221211121121112211112211221222211111111111111111111", "positions_angstrom": [[4.006, 9.846, 11.393], [8.371, 2.13, 13.509], [1.359, 8.626, 14.665], [9.895, 1.526, 5.983], [2.048, 2.586, 10.205], [2.95, 8.216, 5.261], [3.679, 8.946, 12.636], [3.954, 6.67, 8.686], [9.658, 5.399, 9.819], [8.977, 4.364, 10.878], [7.539, 0.433, 5.215], [5.524, 9.154, 5.186], [0.285, 6.656, 11.759], [8.316, 4.594, 7.627], [6.64, 9.02, 10.521], [4.426, 3.384, 8.509], [10.047, 3.545, 11.718], [7.22, 4.541, 8.796], [0.081, 0.938, 10.225], [0.412, 2.685, 6.526], [1.203, 8.597, 7.172], [1.874, 0.763, 8.151], [1.94, 2.366, 6.11], [6.907, 5.93, 9.601], [6.792, 6.154, 11.187], [10.326, 4.081, 5.961], [7.068, 9.426, 5.656], [8.041, 10.284, 8.256], [0.317, 2.795, 8.155], [5.838, 8.237, 9.404], [9.157, 3.312, 14.322], [9.375, 7.399, 7.207], [2.1, 6.208, 6.755], [9.219, 7.242, 5.589], [4.06, 9.236, 5.916], [2.875, 1.327, 6.961], [8.524, 3.168, 15.833], [3.12, 4.274, 8.181], [8.546, 5.795, 5.264], [4.549, 4.725, 12.905], [5.677, 9.964, 11.397], [1.636, 7.568, 5.983], [7.194, 7.776, 11.474], [5.764, 4.244, 8.156], [7.852, 3.574, 9.969], [3.448, 2.424, 10.998], [8.265, 1.59, 6.092], [4.32, 8.226, 8.897], [0.257, 6.536, 10.159], [4.653, 2.837, 10.01], [7.754, 9.965, 9.826], [0.289, 7.352, 5.056], [3.415, 0.221, 5.917], [5.378, 5.632, 11.806], [3.523, 9.142, 9.987], [9.588, 9.929, 7.92], [2.578, 1.128, 17.555], [3.497, 0.894, 11.516], [8.682, 9.66, 14.709], [7.849, 1.303, 7.67], [10.303, 8.498, 7.97], [2.657, 5.803, 8.23], [1.616, 6.011, 9.443], [7.112, 9.356, 7.288], [8.732, 4.411, 6.083], [4.313, 8.902, 7.467], [8.168, 8.371, 5.055], [1.016, 1.728, 9.206], [4.55, 6.323, 16.181], [10.416, 7.985, 9.497], [4.19, 2.051, 7.606], [7.878, 3.098, 5.59], [4.258, 1.355, 16.331], [1.508, 4.926, 15.526], [0.865, 0.203, 20.026], [0.728, 7.105, 14.361], [0.909, 3.908, 23.689], [0.858, 5.22, 20.077], [4.41, 3.908, 23.689], [0.91, 9.157, 23.69], [9.662, 1.499, 21.68], [4.354, 0.011, 19.908], [5.346, 0.545, 14.875], [7.91, 9.156, 23.689], [3.503, 7.733, 17.065], [3.683, 4.465, 15.655], [6.09, 6.444, 19.468], [4.412, 9.157, 23.689], [2.663, 4.54, 19.406], [6.161, 9.474, 21.87], [6.159, 1.501, 21.68], [9.662, 9.474, 21.869], [7.192, 9.408, 17.01], [9.52, 0.597, 17.39], [9.158, 9.067, 16.618], [2.66, 8.006, 23.26], [4.407, 6.716, 23.627], [0.224, 2.765, 14.24], [9.661, 2.757, 23.262], [6.536, 5.172, 18.07], [4.411, 5.342, 22.159], [7.913, 3.907, 23.69], [7.913, 6.715, 23.63], [4.412, 1.467, 23.636], [8.92, 8.204, 20.069], [2.66, 4.226, 21.871], [7.089, 8.182, 19.416], [9.238, 4.937, 14.135], [9.661, 4.221, 21.867], [6.161, 2.756, 23.263], [9.661, 8.006, 23.261], [8.295, -0.222, 20.026], [0.911, 6.715, 23.634], [4.412, 0.095, 22.164], [2.655, 6.752, 21.676], [4.445, 5.303, 20.008], [0.911, 1.466, 23.635], [9.007, 7.093, 16.001], [9.639, 4.392, 19.334], [0.442, 6.404, 16.448], [2.662, 1.504, 21.682], [5.908, 1.102, 17.765], [9.634, 1.165, 19.301], [2.661, 2.758, 23.264], [0.534, 2.757, 19.067], [6.794, 7.063, 14.245], [2.69, 1.032, 19.517], [6.162, 4.224, 21.872], [6.162, 6.75, 21.678], [5.795, 9.642, 18.43], [8.123, 5.722, 20.066], [8.37, 2.79, 19.331], [3.609, 2.799, 19.626], [7.912, 0.092, 22.162], [0.91, 5.344, 22.16], [2.984, 2.564, 15.282], [4.781, 7.752, 18.65], [7.911, 1.465, 23.632], [0.912, 0.094, 22.163], [4.374, 9.625, 16.976], [7.913, 5.341, 22.16], [9.664, 6.749, 21.678], [6.161, 8.007, 23.26], [2.662, 9.478, 21.872], [0.903, 9.725, 13.6], [5.41, 4.215, 14.171], [5.948, 3.046, 18.979], [5.152, 8.694, 14.321], [1.908, 6.852, 17.735], [0.942, 2.742, 16.577], [8.04, 5.369, 11.868], [0.643, 8.768, 16.154], [3.368, 5.509, 13.691], [10.297, 1.042, 12.475], [9.798, 8.138, 18.448], [7.069, 5.338, 15.757], [3.585, 3.544, 12.183], [8.947, 7.404, 13.518], [1.125, 4.938, 13.157], [2.904, 8.394, 15.153], [10.028, 4.937, 17.523], [7.482, 1.045, 15.573], [5.117, 3.226, 16.646], [2.769, 4.242, 17.538]]}, "notes_on_the_results": {"known_limit": "Where our DFT code holds a lanthanide's 4f shell in the core, it uses pslibrary's PAW files with an added f projector. That projector was set by agreement with VASP, so a repeat in VASP isn't wholly independent. "}, "run_times": ["melt and quench of 2 cells with the learned potential PET-MAD, 64 runs (164 atoms): 2,612 to 6,873 s each on 4 vCPUs (AMD EPYC, Intel Xeon).", "r²SCAN relaxation in our DFT code, 126 runs (164 atoms): 172 to 1,145 s each on 16 vCPUs (AMD EPYC, Intel Xeon).", "HSE06 single point in our DFT code, 4 runs (164 atoms): 485 to 807 s each on 16 vCPUs (AMD EPYC, Intel Xeon)."]}